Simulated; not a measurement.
{"formula": "Cs2KCo(CN)6", "space_group": "P2_1/c", "property": "dielectric response", "method": {"name": "r²SCAN perturbation theory, at 0 K", "program": "dft", "known_error": "In our tests against measurements, in r²SCAN, electronic permittivities under 5, in transition metals' compounds, were typically 10% off (4 crystals), and static ones under 20 were 4% off (85, mostly measured at room temperature)."}, "notes": ["The indices and the reflectance, at normal incidence, hold well below the gap and above the vibrations, and the polarisability is by Clausius and Mossotti's relation. A single permittivity is a mean over directions, and the single index and the reflectance follow from the mean electronic permittivity. The principal indices are listed lowest first, and the birefringence is their spread.", "Tensors have x along a and y in the plane of a and b, and a Born tensor is that of the atom at its site's listed position, with a row for each direction of the field. An element's sites are numbered in the structure's order.", "The listed frequencies are harmonic, at Γ and transverse, with each degenerate set given once. Stability away from Γ wasn't calculated.", "The remaining notes are on the crystal's structure and ground state.", "The gap in r²SCAN is typically 20 to 30% too narrow, by our tests.", "r²SCAN puts the magnetic metals Cr, Fe and Co too low in energy beside many of their compounds, so this crystal's energy above the hull may be too high."], "structure": {"cell": {"a": 7.655, "b": 8.116, "c": 13.365, "beta": 124.32}, "sites": [["Cs", "4e", 0.2251, 0.0698, 0.7482], ["K", "2a", 0, 0, 0], ["Co", "2d", 0.5, 0, 0.5], ["C", "4e", 0.2693, 0.1263, 0.4686], ["C", "4e", 0.3362, 0.6918, 0.9597], ["C", "4e", 0.4099, 0.0225, 0.3382], ["N", "4e", 0.1236, 0.2035, 0.4469], ["N", "4e", 0.2325, 0.6903, 0.4335], ["N", "4e", 0.355, 0.0398, 0.2381]], "relaxed_in": "r²SCAN", "starting_structure": "a calculated one from the Materials Project"}, "values": {"static_permittivity": 5.16, "electronic_permittivity": 2.37, "ionic_permittivity": 2.79, "refractive_index": 1.54, "principal_refractive_indices": [1.534, 1.538, 1.546], "birefringence": 0.012, "reflectance_below_the_gap": 0.045, "electronic_polarisability_Å3_per_formula_unit": 25.7, "static_permittivity_tensor": [[4.89, 0, -0.37], [0, 4.71, 0], [-0.37, 0, 5.88]], "electronic_permittivity_tensor": [[2.37, 0, 0.02], [0, 2.37, 0], [0.02, 0, 2.37]], "born_charges_e": [{"site": "Cs", "mean": 1.25, "tensor": [[1.26, 0.05, 0.06], [0.08, 1.27, 0.04], [-0.03, 0.1, 1.22]]}, {"site": "K", "mean": 1.31, "tensor": [[1.27, 0.1, -0.13], [-0.08, 1.35, 0.04], [0.13, 0.07, 1.32]]}, {"site": "Co", "mean": -0.86, "tensor": [[-0.86, -0.01, 0.01], [-0.03, -0.85, 0.05], [-0.05, -0.01, -0.87]]}, {"site": "C1", "mean": 0.4, "tensor": [[0.62, -0.28, 0.11], [-0.27, 0.37, -0.07], [0.13, -0.07, 0.22]]}, {"site": "C2", "mean": 0.43, "tensor": [[0.4, -0.3, 0.07], [-0.28, 0.63, -0.12], [0.08, -0.15, 0.25]]}, {"site": "C3", "mean": 0.42, "tensor": [[0.25, 0.05, -0.17], [0.05, 0.21, -0.11], [-0.16, -0.07, 0.8]]}, {"site": "N1", "mean": -0.9, "tensor": [[-1.12, 0.32, -0.09], [0.3, -0.88, 0.06], [-0.13, 0.06, -0.69]]}, {"site": "N2", "mean": -0.92, "tensor": [[-0.87, -0.32, -0.11], [-0.31, -1.2, -0.21], [-0.11, -0.19, -0.7]]}, {"site": "N3", "mean": -0.91, "tensor": [[-0.75, 0.03, 0.2], [0.05, -0.66, 0.13], [0.18, 0.1, -1.32]]}], "infrared_active_frequencies_cm-1": [26, 41, 41, 52, 56, 60, 63, 66, 72, 95, 97, 101, 106, 113, 115, 117, 118, 122, 123, 144, 150, 165, 170, 174, 177, 180, 190, 429, 429, 432, 432, 435, 436, 464, 464, 466, 466, 470, 470, 585, 585, 587, 588, 589, 589, 2170, 2170, 2171, 2171, 2173, 2175], "permittivity_that_each_adds": [0.05, 0.06, 0.44, 0.34, 0.02, 0.24, 0.31, 0.09, 0.22, 0.02, 0.03, 0.05, 0.01, 0.01, 0.01, 0.2, 0.17, 0.06, 0.03, 0.16, 0.0, 0.01, 0.08, 0.01, 0.04, 0.09, 0.0, 0.01, 0.01, 0.01, 0.0, 0.01, 0.0, 0.0, 0.0, 0.0, 0.0, 0.0, 0.0, 0.0, 0.0, 0.0, 0.0, 0.0, 0.0, 0.0, 0.0, 0.0, 0.0, 0.0, 0.0], "other_optical_frequencies_cm-1": [37, 39, 40, 41, 47, 55, 68, 69, 80, 89, 110, 112, 133, 147, 153, 154, 155, 169, 348, 348, 350, 350, 352, 353, 421, 421, 424, 424, 427, 427, 507, 507, 510, 511, 512, 512, 2181, 2182, 2183, 2186, 2208, 2208], "highest_polar_longitudinal_frequency_cm-1": 2178}, "ground_state": {"method": "r²SCAN", "program": "dft", "energy_above_hull_meV_per_atom": 25, "magnetic_order": "none"}, "notes_on_the_results": {"notes": ["Of the 2.79 that the ions add to the mean permittivity, 0.44 comes from the vibration at 41 cm⁻¹ (kinetic energy 46% Cs, 21% N, 17% C and 14% Co), 0.34 from that at 52 cm⁻¹ (69% Cs and 13% N) and 0.31 from that at 63 cm⁻¹ (33% Cs, 20% N, 16% C, 16% Co and 16% K). The polar vibrations' mean frequency, weighted by what each adds and taken over inverse squares, is 63 cm⁻¹. That leaves out those under 41 cm⁻¹, which together add only 0.05.", "The lowest optical vibration's kinetic energy is 67% Cs and 13% N, and the highest one's 57% C and 43% N.", "The structure's symmetry forbids piezoelectricity."]}, "run_times": {"this_property": ["r²SCAN DFPT Γ-point phonons, permittivity and Born charges with their ground state (32 atoms, 18 k-points, further k-points of its own for the field's response): 3.0 min on 16 vCPUs (Intel Xeon)."]}}